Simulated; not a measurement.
{"formula": "KCuF5", "space_group": "Immm", "property": "band gap", "method": {"name": "HSE06, without phonons or spin–orbit coupling", "program": "dft", "known_error": "In our tests on 44 magnetic insulators of 3d metals, HSE06 missed the measured gap, mostly an edge of absorption, by 0.7 eV on average, and was usually too wide."}, "notes": ["Whether the gap is direct is judged in the zone of the magnetic cell, which is twice as large as the crystal's primitive cell and folds its bands.", "Excitations within a partly filled d shell can absorb light far below this gap.", "The remaining notes are on the crystal's structure and ground state.", "r²SCAN can choose the wrong magnetic order, or give one to a crystal that really has none."], "structure": {"cell": {"a": 3.899, "b": 5.87, "c": 8.517}, "sites": [["K", "2a", 0, 0, 0], ["Cu", "2c", 0.5, 0.5, 0], ["F", "2d", 0.5, 0, 0.5], ["F", "8l", 0, 0.2156, 0.3567]], "relaxed_in": "r²SCAN", "starting_structure": "a calculated one from the Alexandria database"}, "values": {"band_gap_eV": 2.62, "gap_type": "indirect", "least_direct_gap_eV": 2.66, "sizes_of_the_largest_moments_within_atomic_spheres_μB": {"Cu": 0.58}}, "ground_state": {"method": "r²SCAN", "program": "dft", "energy_above_hull_meV_per_atom": 20, "band_gap_eV": 0.72, "magnetic_order": "antiferromagnetic"}, "run_times": {"this_property": ["HSE06 single point with band energies (14 atoms, 45 k-points, bands at 6 k-points, spin-polarised): 23 s on 16 vCPUs (AMD EPYC)."]}}